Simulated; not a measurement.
{"formula": "Y2TaPd9", "space_group": "P4/mmm", "property": "Bader charges", "method": {"name": "r²SCAN, with Bader's analysis of the density", "program": "our DFT code", "known_error": "In our tests on over 100 crystals, our DFT code's and VASP's mean charges of an element differed by 0.01 e in the median, and by about 0.3 e at most, in perchlorates, where our DFT code's match a calculation with all the electrons."}, "notes": ["Sites are numbered by element in the order of the structure's list, and are given only where an element's atoms differ by 0.05 e or more.", "A Bader charge is not an oxidation state: in a salt it's usually smaller, and in an alloy it also counts how the atoms share the space.", "Our own script averages the atoms' charges, and gives any maximum of the density on a bond between two like atoms of a non-metal or metalloid to those atoms.", "Electrons between the atoms, as in an electride, count as an atom's unless the density has a maximum there.", "The values leave out spin–orbit coupling."], "structure": {"cell": {"a": 4.032, "c": 12.148}, "sites": [["Y", "2g", 0, 0, 0.3331], ["Ta", "1a", 0, 0, 0], ["Pd", "1c", 0.5, 0.5, 0], ["Pd", "2e", 0, 0.5, 0.5], ["Pd", "2h", 0.5, 0.5, 0.3254], ["Pd", "4i", 0, 0.5, 0.1523]], "relaxed_in": "r²SCAN", "starting_structure": "a calculated one from the Alexandria database"}, "values": {"mean_charges_e": {"Y": 1.72, "Ta": 1.61, "Pd": -0.56}, "charges_of_unlike_sites_e": {"Pd1": -0.43, "Pd2": -0.6, "Pd3": -0.63, "Pd4": -0.54}, "mean_basin_volumes_Å3": {"Y": 13.2, "Ta": 13.1, "Pd": 17.6}}, "ground_state": {"method": "r²SCAN", "program": "our DFT code", "energy_above_hull_meV_per_atom": 0, "magnetic_order": "none"}, "run_times": {"this_property": ["Our DFT code, r²SCAN single point with Bader charges (12 atoms, 432 k-points): 35 s on 4 vCPUs (AMD EPYC)."]}}